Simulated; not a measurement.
{"formula": "Zn2InTaN4", "space_group": "Pmn2_1", "property": "second-order optical susceptibility", "method": {"name": "r²SCAN perturbation theory to third order, for the electrons at low frequency with the ions held", "program": "The DFT code, with our own scripts for the figures over directions", "known_error": "In our tests on 17 crystals with gaps over 1.5 eV in r²SCAN, a main entry was typically 15% from the one measured with infrared light and at worst 3 times it, in NaNO₂, and small entries were far rougher."}, "notes": ["The response has local fields but no excitons, and keeps r²SCAN's own gap, which is about 2.1 eV on its k-mesh, though a mesh can miss the band edges.", "d is half of χ⁽²⁾, in Voigt's notation with x, y and z along a, b and c. Symmetry, and Kleinman's at low frequency, gives the entries that aren't listed, and all change sign in the inverted crystal.", "A powder's d is Kurtz and Perry's root mean square over orientations, which ignores phase matching. The largest d is a size, without its sign.", "The values leave out spin–orbit coupling.", "The remaining notes are on the crystal's structure and ground state.", "The gap in r²SCAN is typically 20 to 30% too narrow, by our tests."], "structure": {"cell": {"a": 6.777, "b": 5.769, "c": 5.419}, "sites": [["Zn", "4b", 0.249, 0.1678, 0], ["In", "2a", 0, 0.3282, 0.4992], ["Ta", "2a", 0, 0.6768, 0.0015], ["N", "2a", 0, 0.3522, 0.8986], ["N", "2a", 0, 0.6815, 0.3596], ["N", "4b", 0.2342, 0.8355, 0.8777]], "relaxed_in": "r²SCAN", "starting_structure": "a calculated one from the Alexandria database"}, "values": {"powder_d_pm_per_V": 8.93, "largest_d_with_pump_and_harmonic_polarised_alike_pm_per_V": 14.1, "light_polarised_for_that_d": "along c", "d_pm_per_V": {"d33": 14.1, "d31": -9.53, "d32": -8.01}, "refractive_indices_for_light_polarised": {"along a": 2.483, "along b": 2.429, "along c": 2.527}, "miller_ratio_pm_per_V": 0.065}, "ground_state": {"method": "r²SCAN", "program": "dft", "energy_above_hull_meV_per_atom": 0, "magnetic_order": "none"}, "notes_on_the_results": {"notes": ["Miller's ratio is the powder's d over the cube of the mean linear susceptibility. The run bounds its own numerical error at 0.01 pm/V in an entry of d."]}, "run_times": {"this_property": ["r²SCAN DFPT Raman tensors and χ⁽²⁾ with their ground state (16 atoms, 80 k-points, 150-point k-mesh for the density and further k-points of its own for the field's response): 2.8 min on 16 vCPUs (Intel Xeon)."]}}